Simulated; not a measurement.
{"formula": "Sr8PtIn2", "space_group": "C2/m", "property": "Bader charges", "method": {"name": "r²SCAN, with Bader's analysis of the density", "program": "our DFT code", "known_error": "In our tests on over 100 crystals, our DFT code's and VASP's mean charges of an element differed by 0.01 e in the median, and by about 0.3 e at most, in perchlorates, where our DFT code's match a calculation with all the electrons."}, "notes": ["Sites are numbered by element in the order of the structure's list, and are given only where an element's atoms differ by 0.05 e or more.", "A Bader charge is not an oxidation state: in a salt it's usually smaller, and in an alloy it also counts how the atoms share the space.", "Our own script averages the atoms' charges, and gives any maximum of the density on a bond between two like atoms of a non-metal or metalloid to those atoms.", "Electrons between the atoms, as in an electride, count as an atom's unless the density has a maximum there.", "The values leave out spin–orbit coupling."], "caution": "The crystal's structure or ground state is in some doubt; see the notes after the results.", "values": {"mean_charges_e": {"Sr": 1.09, "Pt": -3.13, "In": -2.78}, "charges_of_unlike_sites_e": {"Sr1": 1.0, "Sr2": 1.15, "Sr3": 1.1, "Sr4": 1.1}, "mean_basin_volumes_Å3": {"Sr": 27.3, "Pt": 64.2, "In": 71.0}}, "structure": {"cell": {"a": 20.127, "b": 5.765, "c": 7.705, "beta": 108.31}, "sites": [["Sr", "4i", 0.0931, 0, 0.4134], ["Sr", "4i", 0.1504, 0, 0.9524], ["Sr", "4i", 0.2884, 0, 0.7033], ["Sr", "4i", 0.4755, 0, 0.2025], ["Pt", "2a", 0, 0, 0], ["In", "4i", 0.3197, 0, 0.2923]], "relaxed_in": "r²SCAN", "starting_structure": "a calculated one from the Alexandria database"}, "ground_state": {"method": "r²SCAN", "program": "our DFT code", "energy_above_hull_meV_per_atom": 63, "magnetic_order": "ferromagnetic", "kind_of_order_is_decided_in_this_method": false}, "notes_on_the_results": {"notes": ["The remaining notes are on the crystal's structure and ground state.", "The magnetic order is undecided, since the lowest states are too close to rank with confidence. DFT often gives a metal weak moments that the real one lacks, so this one's may not be real."]}, "run_times": {"this_property": ["Our DFT code, r²SCAN single point with Bader charges (11 atoms, 243 k-points, spin-polarised): 92 s on 16 vCPUs (AMD EPYC)."]}}